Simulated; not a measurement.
{"formula": "Ba5In2Ge", "space_group": "I4/mcm", "property": "electric field gradients and quadrupole couplings", "method": {"name": "r²SCAN", "program": "dft", "known_error": "In our tests on 74 crystals, none a known magnet or with a U, 83 quadrupole couplings lay typically 10% from the measured ones, but small ones can be far off, and in four salts with nearly degenerate d orbitals Fe's Mössbauer splittings were mostly 1.6 to 3 times too large."}, "notes": ["The gradients are for atoms at rest. Vzz is the tensor's principal value of largest size. A coupling is the size of eQVzz/h, for the isotope's tabulated quadrupole moment Q (Stone, IAEA, INDC(NDS)-0833, 2021). A site's number counts its element's sites in the structure's order.", "Spin–orbit coupling is left out, which can move the gradients at and beside In. In our tests it moved some heavy elements' by next to nothing, and Bi's in Bi₂Se₃ by over half.", "The gradients are those of the magnetic state, whose order, uneven filling of the orbitals or slight distortion can give a site a gradient or an asymmetry that the structure's symmetry forbids. Where it makes a site's atoms differ, the largest is given. An NQR line leaves out the hyperfine field of that order, which would split it."], "caution": "Some of these results are doubtful; see the notes after them.", "structure": {"cell": {"a": 8.904, "c": 17.17}, "sites": [["Ba", "4c", 0, 0, 0], ["Ba", "16l", 0.1834, 0.6834, 0.1502], ["In", "8h", 0.3894, 0.8894, 0], ["Ge", "4a", 0, 0, 0.25]], "relaxed_in": "r²SCAN", "starting_structure": "a guess, made by putting other elements into a known structure and scaling its cell"}, "values": {"sites": {"Ba1": {"Vzz_1e21_V_per_m2": 7.67, "asymmetry": 0.0, "isotope": "137Ba", "quadrupole_coupling_size_MHz": 43.8, "highest_NQR_line_MHz": 21.9}, "Ba2": {"Vzz_1e21_V_per_m2": -3.17, "asymmetry": 0.86, "isotope": "137Ba", "quadrupole_coupling_size_MHz": 18.1, "highest_NQR_line_MHz": 10.1}, "In": {"Vzz_1e21_V_per_m2": -7.86, "asymmetry": 0.25, "Vzz_axis": "at right angles to c (towards a neighbouring In)", "isotope": "115In", "quadrupole_coupling_size_MHz": 147, "highest_NQR_line_MHz": 24.3}, "Ge": {"Vzz_1e21_V_per_m2": 2.13, "asymmetry": 0.0, "isotope": "73Ge", "quadrupole_coupling_size_MHz": 10.1, "highest_NQR_line_MHz": 1.68}}}, "ground_state": {"method": "r²SCAN", "program": "dft", "energy_above_hull_meV_per_atom": 68, "magnetic_order": "ferromagnetic", "kind_of_order_is_decided_in_this_method": false}, "notes_on_the_results": {"notes": ["By Löwdin's projections, In's p orbital along the axis of Vzz holds 0.80 electrons, and the two across it 0.77 each on average. These counts move charge from anions to cations, so they compare only between sites with like neighbours, and to about 0.03 electron. In our tests an imbalance of under 0.2 electron followed the gradient poorly.", "At Ba1, Ba2 and Ge, a coarser mesh of k-points may change the gradient by up to a quarter, or by 0.04 × 10²¹ V/m² where it is small.", "Where the asymmetry is near 1, Vzz's sign and axis say little.", "The remaining notes are on the crystal's structure and ground state.", "The magnetic order is undecided, since the lowest states are too close to rank with confidence. DFT often gives a metal weak moments that the real one lacks, so this one's may not be real."]}, "run_times": {"this_property": ["r²SCAN single point with electric field gradients, 2 runs (16 atoms, spin-polarised): 51 s (147 k-points) and 1.8 min (288 k-points) on 16 vCPUs (AMD EPYC).", "r²SCAN single point (16 atoms, 147 k-points, spin-polarised): 54 s on 16 vCPUs (AMD EPYC).", "Together these used 57 vCPU-minutes."]}}